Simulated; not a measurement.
{"formula": "BaNiCo3O8", "space_group": "R-3m", "property": "band gap and magnetic moments under pressure", "method": {"name": "r²SCAN+U (U = 2.4 eV on Ni and 2.3 eV on Co), from cells of slightly less and more volume with the shape and atoms relaxed, at 0 K", "program": "dft", "known_error": "In our tests of r²SCAN on nine mostly stiff crystals without moments, the gap's dE/d ln V was on average 1.0 eV from the measured one and its dE/dP 7 meV per GPa, though a soft crystal's error per GPa can be many times that, and those tests say nothing of a magnet's slopes."}, "notes": ["The remaining notes are on the crystal's structure and ground state.", "In our tests on oxides, the gap in r²SCAN with a U missed measured ones by 0.5 eV on average, and was about as often too wide as too narrow.", "r²SCAN+U can choose the wrong magnetic order, or give one to a crystal that really has none."], "caution": "Some of these results are doubtful; see the notes after them.", "values": {"gap_slope_with_pressure_meV_per_GPa": null, "gap_slope_with_log_volume_eV": null, "least_direct_gap_slope_with_log_volume_eV": null, "log_moment_slope_with_log_volume": 2.48, "hydrostatic_bulk_modulus_GPa": 73.6}, "structure": {"cell": {"a": 5.676, "c": 18.967}, "sites": [["Ba", "3a", 0, 0, 0], ["Ni", "3b", 0, 0, 0.5], ["Co", "9d", 0.5, 0, 0.5], ["O", "6c", 0, 0, 0.2194], ["O", "18h", 0.1564, 0.8436, 0.1159]], "relaxed_in": "r²SCAN+U (U = 2.4 eV on Ni and 2.3 eV on Co)", "starting_structure": "a calculated one, made by putting other elements into a structure from the Materials Project or the Crystallography Open Database and relaxing it with the learned potential PET-OMat"}, "ground_state": {"method": "r²SCAN+U", "program": "dft", "energy_above_hull_meV_per_atom": 51, "band_gap_eV": 0.18, "magnetic_order": "ferrimagnetic"}, "notes_on_the_results": {"notes": ["With 1% less and more volume (steps of 0.01 in ln V), and the shape and atoms relaxed, in the same magnetic order, the pressure changes by +0.72 and −0.75 GPa, which is a bulk modulus of 73.6 GPa. Each 1% of volume changes a by 0.26% and c by 0.48%.", "The r²SCAN+U gap changes by −113 meV when squeezed and by +89 meV when stretched. Those make no single slope. The squeezed side alone gives a dE/d ln V of 11.30 eV and the stretched side 8.90, and neither counts as a result.", "The least direct gap changes by −107 meV when squeezed and by +84 meV when stretched. Those make no single slope. The squeezed side alone gives a dE/d ln V of 10.72 eV and the stretched side 8.37, and neither counts as a result.", "The integral of the spin density's size, which is 0.40 μB per atom, changes by −2.79% when squeezed and by +2.16% when stretched, so d ln m/d ln V is 2.48. The net moment doesn't change."]}, "run_times": {"this_property": ["r²SCAN+U relaxation in a fixed cell, 5 runs (13 atoms, 245 k-points, spin-polarised): from 12 s (1 step) to 18 s (3 steps) on 16 vCPUs (AMD EPYC), summing to 78 s.", "r²SCAN+U single point with band energies, 3 runs (13 atoms, 245 k-points, bands at 95 k-points, spin-polarised): 14 to 19 s each on 16 vCPUs (AMD EPYC), summing to 50 s.", "Together these used 34 vCPU-minutes."]}}